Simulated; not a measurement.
{"formula": "SrLaCoO4", "space_group": "I4mm", "property": "surface energy and band edges", "of": {"face": "(1 0 1)", "terminations": ["CoO, with O at 0.58 Å and Sr at 1.31 Å beneath it as cut", "O, with La at 0.71 Å beneath it as cut"]}, "method": {"name": "r²SCAN+U (U = 2.3 eV on Co) on a slab", "program": "dft"}, "notes": ["The slab's two sides differ, so its energy and stress are their means, and any pair of numbers is in the order of the terminations.", "With a U, the d or f electrons at a face may have several states, and no other was sought.", "The slab is bare and stoichiometric. A learned potential (PET-OMat) chose its cut.", "The remaining notes are on the crystal's structure and ground state.", "In a compound of low-spin Fe, Co or Ni without moments, the gap in r²SCAN+U can be too wide as well as too narrow."], "caution": "Some of these results are doubtful; see the notes after them.", "structure": {"cell": {"a": 3.801, "c": 12.308}, "sites": [["Sr", "2a", 0, 0, 0], ["La", "2a", 0, 0, 0.2797], ["Co", "2a", 0, 0, 0.6352], ["O", "2a", 0, 0, 0.4755], ["O", "2a", 0, 0, 0.7988], ["O", "4b", 0, 0.5, 0.1455]], "relaxed_in": "r²SCAN+U (U = 2.3 eV on Co)", "starting_structure": "a calculated one from the Materials Project", "slab": {"atoms": 42, "thickness_A": 21.8, "surface_cell": {"a": 3.8, "b": 6.72, "gamma": 106.4}}}, "values": {"mean_surface_energy_J_per_m2": null, "ionisation_energy_eV": null, "electron_affinity_eV": null}, "ground_state": {"method": "r²SCAN+U", "program": "dft", "energy_above_hull_meV_per_atom": 6, "magnetic_order": "none"}, "notes_on_the_results": {"notes": ["As cut, the slab has an electric field inside, from a polar cut or from charge that passes between its sides, and it wasn't relaxed. Another termination of this face needn't have one. Such a field tilts a slab's levels, and makes its energy depend on its thickness. So its figures are unreliable, and none is given as a value.", "The cut breaks 12.3 La–O (2.52 to 2.70 Å), 12.3 Sr–O (2.61 to 2.70 Å) and 8.2 Co–O (1.90 to 1.96 Å) bonds per nm², for the two new faces together.", "The remaining notes are on the crystal's structure and ground state.", "The crystal lies 6 meV per atom above another structure of this formula, one from our own calculations in space group C2/m."], "on_the_method": {"known_error": "None applies, since it gives no value."}}, "run_times": {"this_property": ["The learned potential PET-OMat, first guess at the structure, which DFT may not use (7 atoms): 12 s on 4 vCPUs (AMD EPYC).", "The learned potential PET-OMat, screening and relaxations of candidate slabs, 5 runs (at most 128 atoms): from 45 s (1 face) to 5.8 min (13 faces) on 16 vCPUs (AMD EPYC), summing to 11 min.", "r²SCAN+U single point, 16 runs: from 14 s (7 atoms, 144 k-points) to 4.3 min (7 atoms, 2,673 k-points) on 4 vCPUs (Intel Xeon), summing to 22 min.", "r²SCAN+U single point, 22 runs: from 23 s (42 atoms, 18 k-points, cell with vacuum) to 12 min (112 atoms, 54 k-points, cell with vacuum) on 16 vCPUs, summing to 64 min.", "r²SCAN+U relaxation in a fixed cell, 8 runs (cell with vacuum): from 22 s (42 atoms, 9 k-points, 5 steps) to 9.0 min (112 atoms, 12 k-points, 8 steps) on 16 vCPUs, summing to 30 min.", "r²SCAN+U single point with band energies, 3 runs (cell with vacuum): from 56 s (42 atoms, 12 k-points, bands at 29 k-points) to 27 min (112 atoms, 54 k-points, bands at 17 k-points) on 16 vCPUs, summing to 33 min.", "r²SCAN+U single point with band energies, 2 runs (7 atoms, bands at 1 k-point): 8 s (72 k-points) and 9 s (147 k-points) on 4 vCPUs (Intel Xeon).", "HSE06 single point with band energies (7 atoms, 147 k-points, bands at 4 k-points): 15 s on 16 vCPUs (Intel Xeon).", "HSE06 single point, 3 runs (cell with vacuum): from 67 s (28 atoms, 6 k-points) to 6.8 min (70 atoms, 6 k-points) on 16 vCPUs (Intel Xeon), summing to 14 min.", "Together these used 42 vCPU-hours.", "These runs were for 8 cuts of its faces together."]}}